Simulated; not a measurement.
{"formula": "Ca3FeN3", "space_group": "P6_3/m", "property": "Bader charges", "method": {"name": "r²SCAN, with Bader's analysis of the density", "program": "our DFT code", "known_error": "In our tests on over 100 crystals, our DFT code's and VASP's mean charges of an element differed by 0.01 e in the median, and by about 0.3 e at most, in perchlorates, where our DFT code's match a calculation with all the electrons."}, "notes": ["A Bader charge is not an oxidation state: in a salt it's usually smaller, and in an alloy it also counts how the atoms share the space.", "Our own script averages the atoms' charges, and gives any maximum of the density on a bond between two like atoms of a non-metal or metalloid to those atoms.", "Electrons between the atoms, as in an electride, count as an atom's unless the density has a maximum there.", "The remaining notes are on the crystal's structure and ground state.", "r²SCAN can give a metal moments that are too large, or that the real one lacks, and can choose the wrong order."], "caution": "The crystal's structure or ground state is in some doubt; see the notes after the results.", "values": {"mean_charges_e": {"Ca": 1.42, "Fe": 0.79, "N": -1.69}, "mean_basin_volumes_Å3": {"Ca": 13.5, "Fe": 14.2, "N": 18.5}}, "structure": {"cell": {"a": 7.166, "c": 4.963}, "sites": [["Ca", "6h", 0.3597, 0.0844, 0.25], ["Fe", "2c", "1/3", "2/3", 0.25], ["N", "6h", 0.1045, 0.6969, 0.25]], "relaxed_in": "r²SCAN", "starting_structure": "a calculated one from the Materials Project"}, "ground_state": {"method": "r²SCAN", "program": "our DFT code", "energy_above_hull_meV_per_atom": 0, "magnetic_order": "antiferromagnetic"}, "notes_on_the_results": {"notes": ["The remaining notes are on the crystal's structure and ground state.", "The Fe ions lie on a symmetry axis and, by a rough count from the net moment, may have their d level partly filled. Uniform strains that split it led to no clearly lower state, but no run started from a Jahn–Teller distortion that alternates from ion to ion. So r²SCAN could have missed a gap that needs such a distortion, or an order of the orbitals or charges.", "The ground state's bands, in r²SCAN, touch or overlap only slightly, and that functional can close a real gap."]}, "run_times": {"this_property": ["Our DFT code, r²SCAN single point with Bader charges (14 atoms, 490 k-points, spin-polarised): 30 s on 16 vCPUs (AMD EPYC)."]}}